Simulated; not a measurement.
{"formula": "K2Pb3Cl8", "space_group": "C2/m", "property": "band gap", "method": {"name": "HSE06, without phonons or spin–orbit coupling, but for the values that name the coupling", "program": "dft", "known_error": "In our tests on ten halides of Tl or Pb, HSE06 without spin–orbit coupling missed the measured gap by 0.3 eV on average, either way."}, "notes": ["HSE06's band edges were sought on its k-mesh, at points where the ground state's bands lie at or near their edges, and where its own levels pointed to a narrower gap. So a place that symmetry doesn't fix is usually taken from those bands, and is only rough.", "The change that spin–orbit coupling makes to the gap is from HSE06 made self-consistent with it.", "In our tests on five halides of Tl or Pb, HSE06's gap with the coupling was 0.4 to 1.0 eV narrower than the measured one.", "Coordinates of k are in the reciprocal axes of the conventional cell."], "values": {"band_gap_eV": 4.35, "gap_type": "indirect", "valence_top_at": "near k = (0, 0.3, 0)", "conduction_bottom_at": "zone-boundary point k = (1, 0, 0)", "least_direct_gap_eV": 4.45, "least_direct_gap_at": "zone-boundary point k = (1, 0, 0)", "band_gap_with_spin_orbit_eV": 3.9, "least_direct_gap_with_spin_orbit_eV": 4.0}, "structure": {"cell": {"a": 15.239, "b": 8.548, "c": 7.221, "beta": 109.54}, "sites": [["K", "4i", 0.2686, 0, 0.8422], ["Pb", "2a", 0, 0, 0], ["Pb", "4h", 0, 0.2614, 0.5], ["Cl", "4i", 0.1125, 0, 0.4153], ["Cl", "4i", 0.3848, 0, 0.5604], ["Cl", "8j", 0.1164, 0.2295, 0.905]], "relaxed_in": "r²SCAN+rVV10", "starting_structure": "a calculated one from the Open Quantum Materials Database"}, "ground_state": {"method": "r²SCAN+rVV10", "program": "dft", "energy_above_hull_meV_per_atom": 71, "band_gap_eV": 3.77, "band_gap_with_spin_orbit_eV": 3.32, "magnetic_order": "none"}, "run_times": {"this_property": ["HSE06 single point with band energies, 2 runs (13 atoms): 17 s (8 k-points, bands at 1 k-point) and 33 s (16 k-points, bands at 5 k-points) on 16 vCPUs (Intel Xeon).", "HSE06+SOC single point with band energies (13 atoms, 8 k-points, bands at 1 k-point): 2.3 min on 16 vCPUs (Intel Xeon).", "Together these used 50 vCPU-minutes."]}}